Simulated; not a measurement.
{"material": "amorphous Ge₃₈Sb₂₅Se₃₇", "family": "selector and phase-change alloys", "design": {"base": "Ge", "second": "Se", "second_percent": 37, "third": "Sb", "third_percent": 25, "fourth": null, "fourth_percent": 0}, "nominal_atomic_percent": {"Ge": 38.0, "Sb": 25.0, "Se": 37.0}, "method": "A learned potential (a NEP) cooled 6 melts of about 100 atoms (starting temperature 1200 K) at 0.7 K/ps, under 0.3 GPa, and another, PET-MAD, annealed them. r²SCAN+rVV10 then relaxed each glass's atoms and volume at 0 K. The melts were cooled under a load, which was chosen to bring six trial glasses near their measured densities. So fast a quench leaves more disorder than a real glass has, and the composition may really crystallise or unmix. The cells were relaxed in r²SCAN+rVV10 at one k-point, without spin, first by VASP and then more tightly by our DFT code, which moved a cell's atoms by up to 0.72 Å. The density, the neighbours, the spectrum and HSE06's levels are our DFT code's, of the cells as it left them. The moduli, the formation energy and any dielectric constant are VASP's, of the cells as VASP had left them. A cell counts as relaxed if no force is over 0.15 eV/Å. A learned potential proposes how the ions follow a strain or a field, and directions in which it slides are pinned. That can leave one cell's modulus a fifth too high. The moduli are Voigt's averages, an upper bound. Neighbours are counted within 0.4 Å of the sum of their covalent radii but not across four-membered rings, and their means are over the atoms. The mean bond length averages each kind of bond's median. The formation energy is from the elements' crystals and molecules, whose runs had their own cutoff and k-meshes, with no correction. The electrons' responses are plain r²SCAN's. The spectrum is our DFT code's, of independent electrons on a 2×2×2 mesh, with the empty bands raised by HSE06's shift. Tauc's line is fitted where α is 100,000 to 400,000 per cm. The index is at 1550 nm, from that spectrum alone. The index leaves out the defects' absorption, below the Tauc gap or under 0.25 eV in r²SCAN. A nearly gapless cell's index can be a fifth from the others'. The gap between a cell's HSE06 levels is left out where its gap at Γ in r²SCAN+rVV10 is under 0.25 eV, as such a cell may have a lower state with spin. In plain r²SCAN the mean gap of the cells whose HSE06 gaps are given is 0.45 eV at Γ, but 0.19 eV on the spectrum's mesh, so a gap at Γ can overstate a cell's band gap.", "check_against_measurements": {"summary": "Against measurements on chalcogenide films and glasses, this method's mean error, and its root-mean-square error in a change, were: density 3% low and 4% (32 cases, and 1 with no value); Young's modulus 14% low and 20% (32 cases); index 7% high and 11% (18 cases); dielectric constant κ 4% high and 24% (8 cases, and 2 with no value); Tauc gap 22% low and 29% (27 cases). Over amorphous materials of all sorts, they were 1% high and 2% for 50 bond lengths, and 1% high and 13% for 53 coordination numbers. Between like materials the Tauc gap did no better than predicting no change. There were too few cases to judge dielectric constant κ. No formation energy or thermal conductivity was compared. The check didn't have our DFT code's relaxation, spectra and levels, so the errors with those are untested.", "properties": {"density": {"bar": "met", "least_change_taken_as_resolved": "10%"}, "Young's modulus": {"bar": "missed, with an error in a change of 20%, against a bar of 13% and 44% for predicting no change", "least_change_taken_as_resolved": "22%"}, "refractive index": {"bar": "missed, with an error in a change of 11%, against a bar of 3.5% and 22% for predicting no change", "least_change_taken_as_resolved": "13%"}, "mean bond length": {"bar": "missed, with an error in a change of 2.7% among films, against a bar of 2% and 22% for predicting no change", "least_change_taken_as_resolved": "4%"}, "mean coordination number": {"bar": "missed, with an error in a change of 13% (15% among films), against a bar of 10% and 69% for predicting no change", "least_change_taken_as_resolved": "17%"}}, "failed": {"Tauc gap, between like materials": "an error in a change of 29%, against a bar of 9% and 24% for predicting no change"}}, "density_g_per_cm3": {"mean": 5.242, "standard_error": 0.015, "cells": 6}, "youngs_modulus_gpa": null, "refractive_index": {"mean": 4.378, "standard_error": 0.111, "cells": 6}, "tauc_gap_ev": {"mean": 0.434, "standard_error": 0.123, "cells": 6}, "mean_coordination": {"mean": 3.1, "standard_error": 0.017, "cells": 6}, "mean_bond_length_angstrom": {"mean": 2.578, "standard_error": 0.001, "cells": 6}, "formation_energy_ev_per_atom": {"mean": -0.038, "standard_error": 0.005, "cells": 6}, "reuss_lower_bound_on_youngs_modulus_gpa": null, "neighbours": {"Ge": {"Ge": {"number": 1.316, "median_distance_angstrom": 2.505}, "Sb": {"number": 0.816, "median_distance_angstrom": 2.697}, "Se": {"number": 1.671, "median_distance_angstrom": 2.439}}, "Sb": {"Ge": {"number": 1.24, "median_distance_angstrom": 2.697}, "Sb": {"number": 1.227, "median_distance_angstrom": 2.912}, "Se": {"number": 0.807, "median_distance_angstrom": 2.666}}, "Se": {"Ge": {"number": 1.716, "median_distance_angstrom": 2.439}, "Sb": {"number": 0.545, "median_distance_angstrom": 2.666}}}, "spectrum": {"note": "Near and below the gap it includes the defect states that so fast a quench leaves. There one cell's transition can dominate, and so coarse a mesh can exaggerate it. Points that those lowest transitions dominate are left out.", "photon_energy_ev": [0.9, 1.4, 1.9, 2.4, 2.9, 3.4], "epsilon_2": [7.821, 9.563, 11.795, 13.449, 14.903, 15.034]}, "each_cells_hse06_gap_between_levels_at_gamma_ev": [null, 0.664, 0.426, 0.69, 0.791, 0.68], "hse06_shift_of_the_spectrum_ev": 0.265, "each_cells_refractive_index": [4.716, 4.647, 4.131, 4.471, 4.107, 4.219], "notes_on_the_results": {"why_null": "Values of youngs_modulus_gpa and reuss_lower_bound_on_youngs_modulus_gpa that aren't known to be sound are left out.", "remarks": ["Cell 1 gave no response to a field. As VASP had left it, its gap in r²SCAN is under 0.25 eV on the spectrum's finer mesh, which is too narrow for a finite field, and its response is left out.", "Cell 2 gave no response to a field. As VASP had left it, its gap in r²SCAN is under 0.25 eV, which is too narrow for a finite field.", "Cell 3 gave no response to a field. As VASP had left it, its gap in r²SCAN is under 0.25 eV, which is too narrow for a finite field.", "Cell 4 gave no response to a field. The electrons didn't reach self-consistency.", "HSE06's highest filled and lowest empty levels at Γ may be a defect's.", "HSE06's shift is how much further apart it puts the six levels on each side of the gap, on average, than r²SCAN does.", "Tauc's line is fitted to the cells' mean r²SCAN spectrum of independent electrons, raised by HSE06's shift, where α is 100,000 to 400,000 cm⁻¹.", "The cells that have a spectrum have a mean density of 5.242 g/cm³.", "These cells' mean spectrum absorbs at the index's wavelength (α is about 70,000 cm⁻¹), so that figure is the real part."]}, "run_times": ["melt and quench on a learned NEP in LAMMPS, and an anneal on PET-MAD-S 1.6, 6 runs (97 to 103 atoms): 874 to 1,214 s each on 4 vCPUs (AMD EPYC).", "r²SCAN+rVV10 relaxation in our DFT code, 6 runs (97 to 103 atoms): 48 to 242 s each on 8 vCPUs (AMD EPYC).", "r²SCAN optical spectrum and HSE06 levels in our DFT code, 6 runs (97 to 103 atoms): 113 to 227 s each on 16 vCPUs (AMD EPYC)."]}